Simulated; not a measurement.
{"fragment": "Ru(C6H6)", "formula": "RuC6H6", "abbreviations": {"C6H6": "benzene, C6H6"}, "face": "CsCl-type RuSi(110)", "about": "Part of a network of reactions for the thermal atomic layer deposition of RuSi on itself. The slab was cut from the crystal at rev-vdW-DF2's lattice (a = 2.931 Å), and is 6.3 Å thick, with its lowest 50% of atoms held and Ru and Si outermost. In rev-vdW-DF2 it had the lowest surface energy of 8 endings of 5 low-index faces that aren't polar, each in its smallest cell, at chemical potentials midway between those of the film's equilibria with its two neighbouring solids. In rev-vdW-DF2's tests of this slab with Cl, CO and an adatom, a finer k-mesh than the energies' moved an energy of adsorption by up to 0.03 eV (1.5%), a wider cell (where the site was the same) by 0.02 eV (1.1%), and more held layers by 0.04 eV (2.2%), where the percentages are of those energies' mean size. The film is taken to be this form of the crystal, though it may grow in another, or be amorphous.", "method": "Plane-wave PAW DFT. rev-vdW-DF2 made the structures and vibrations, from starts that learned potentials proposed, and r²SCAN+rVV10, optB88-vdW and RPBE are single points on those structures. optB88-vdW is close kin to rev-vdW-DF2, so their agreement shows little, and RPBE has no dispersion, so it binds large fragments too weakly. A star marks what is adsorbed. Each fragment is alone in its cell on a clean face, where a film that grows is crowded and rough. Energies are electronic, with no zero-point energy unless they say so. The slab is Ru32Si32, with its lowest 32 atoms held, in a cell of 0.97 nm² by 22.5 Å, with a dipole correction. Its k-mesh is 2×2 shifted for structures and 3×3 for energies, which are extrapolated from a Gaussian smearing of 0.2 eV. Each energy had a search for lower electronic states. rev-vdW-DF2's also tested for a magnet, and the other methods have spin only where it found one. Free molecules and solids were relaxed in rev-vdW-DF2 too, in cells and meshes of their own, and each method has one cutoff for them and the slab. Atoms count as bonded within 1.22 times the sum of their covalent radii plus 0.1 Å, and hollows of different stacking aren't told apart. Wavenumbers are with the slab held still, so by the reduced mass the stretch of a bond to one of its atoms is too low, by up to about half where that atom is much the lighter.", "search": "The learned potential PET-MAD relaxed 112 starts, which were made by docking it at random sites. It then tried 96 changes to the lowest. Another learned potential relaxed 144 more starts. DFT relaxed 2 of the proposed structures.", "known_errors": ["Against 9 binding energies of H, O and small molecules on Ru, Rh and Ir, derived from measurements, the mean absolute error was 0.33 eV (29% of the mean size) in rev-vdW-DF2, 0.49 (43%) in r²SCAN+rVV10, 0.33 (29%) in optB88-vdW and 0.29 (25%) in RPBE. In rev-vdW-DF2, all of them were too strong. RPBE's error is mostly that of NH₃ and two alkanes, which it binds too weakly or not at all. In rev-vdW-DF2, 7 differences between them of over 0.2 eV (0.61 on average) were 25% off, and 100% had the right sign. So rev-vdW-DF2 missed our pass mark (0.2 eV and 25%, with differences under 50% off and 85% right in sign). Trends between faces are barely tested. No measured case had a halogen, a precursor or a large ligand, or was on Mo or a compound.", "In all 26 whole reactions that were checked against tabulated enthalpies (of metal halides, carbonyls and RuO₄), all four methods put the way from the gaseous precursor to the film too far uphill, by a mean 1.6 to 1.9 eV a molecule (47% to 57% of the mean size). Their spread doesn't show this error, and how it's shared among the steps is unknown.", "A random 75 early fragments were searched again, about three times as hard and from another seed. In rev-vdW-DF2 that found a state over 0.1 eV lower (3% of a mean formation energy) in 6 of them, by at most 0.8 eV. The larger ones among them had had about 50 to 65 starts on PET-MAD, where later ones have 112."], "first_starts_that_became_something_else_on_PET-MAD": {"Ru([CH][CH]1[CH][CH]2[CH][CH]12)*": 1, "RuH(cyclo[CH(CHC)CHCHCH])*": 1}, "formation_energy_eV": {"reaction": "Ru(solid) + 6 CH4(g) → Ru(C6H6)* + 9 H2(g)", "rev-vdW-DF2": 5.83, "r²SCAN+rVV10": 6.44, "optB88-vdW": 5.77, "RPBE": 7.25, "range": "1.48 eV, 23% of their mean size (0.67 eV without RPBE)", "signs": "agree"}, "in_rev-vdW-DF2": {"bonded": "Ru to 2 Ru and 2 Si", "bonds_to_the_slab_Å": {"Ru1–Si(s)": [2.37, 2.37], "Ru1–Ru(s)": [2.87, 2.87]}, "own_bonds_Å": {"Ru1–C2": 2.23, "Ru1–C4": 2.22, "C2–C4": 1.43, "Ru1–C6": 2.26, "C4–C6": 1.42, "Ru1–C8": 2.23, "C6–C8": 1.42, "Ru1–C10": 2.22, "C8–C10": 1.43, "Ru1–C12": 2.26, "C2–C12": 1.42, "C10–C12": 1.42}, "bader_charge_e": -0.08, "bader_charges_e": {"Ru1": 0.01, "C2": -0.07, "C4": -0.08, "C6": -0.07, "C8": -0.07, "C10": -0.08, "C12": -0.07}, "work_function_eV": {"clean": 5.14, "with_it": 4.13}, "d_band_centre_of_the_bonded_atoms_when_clean_eV": -1.33, "largest_move_of_a_slab_atom_Å": 0.09, "wavenumbers_cm-1": "30 46 56 113 115 142 307 310 341 399 403 590 591 605 769 844 846 896 905 932 962 983 986 998 1122 1126 1131 1314 1366 1418 1423 1470 1483 3085 3089 3094 3099 3102 3105", "structure_Å": "Ru1 0.00 0.00 1.80; C2 0.88 -1.12 3.53; H3 1.55 -1.97 3.47; C4 1.40 0.21 3.52; H5 2.48 0.37 3.46; C6 0.52 1.33 3.56; H7 0.92 2.34 3.52; C8 -0.88 1.12 3.52; H9 -1.56 1.97 3.46; C10 -1.41 -0.21 3.51; H11 -2.49 -0.36 3.45; C12 -0.53 -1.32 3.56; H13 -0.93 -2.34 3.52; Si(s) 0.90 1.27 0.02; Si(s) -0.90 -1.27 0.02; Ru(s) -1.71 1.21 -0.15; Ru(s) 1.71 -1.21 -0.15"}, "run_times": ["a search for a fragment's poses with the learned potential PET-MAD (77 atoms): 521 s on 16 vCPUs (AMD EPYC).", "relaxations with a learned potential, and not DFT (77 atoms): 17 s on one shared H100.", "rev-vdW-DF2 relaxation of a slab, 3 runs (64 to 77 atoms): 22 to 359 s each on 16 vCPUs (AMD EPYC).", "rev-vdW-DF2 single point on a slab, with a search for lower electronic states, 3 runs (64 to 77 atoms): 13 to 140 s each on 16 vCPUs (AMD EPYC).", "r²SCAN+rVV10 single point on a slab, with a search for lower electronic states, 2 runs (64 to 77 atoms): 57 to 115 s each on 16 vCPUs (AMD EPYC).", "optB88-vdW single point on a slab, with a search for lower electronic states, 2 runs (64 to 77 atoms): 25 to 29 s each on 16 vCPUs (AMD EPYC).", "RPBE single point on a slab, with a search for lower electronic states, 2 runs (64 to 77 atoms): 15 to 27 s each on 16 vCPUs (AMD EPYC).", "rev-vdW-DF2 force constants of an adsorbate by finite differences in the DFT code, 3 runs (77 atoms): 189 to 298 s each on 16 vCPUs (AMD EPYC)."]}